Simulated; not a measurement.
{"formula": "CrPTeS3", "space_group": "C2/m", "property": "phonon spectrum", "method": {"name": "harmonic phonons by finite displacements in r²SCAN+rVV10", "program": "The DFT code for the forces and phonopy 4.13 for the interpolation, with our own scripts for the force constants and sums", "known_error": "In our tests of r²SCAN on magnetic insulators, mostly with a U, the highest optical frequency at Γ, without any longitudinal shift, was typically 1% from the measured one and at worst 35% (17 crystals), and the entropy, which lacks the spins' part, up to 22% too low (4)."}, "notes": ["The force constants are from frozen waves at 8 distinct wavevectors, on a superlattice that is at least 12 Å across.", "Its magnetic state has less symmetry than its space group, as has any distortion that comes with it, which can split modes, and where it makes two kinds of one named point, the softer is listed.", "The LO–TO splitting is from Born charges and ε∞ found by perturbation theory with PBEsol+U, on the crystal as relaxed in PBEsol+U, with a U of 2.8 eV on Cr, so the longitudinal modes and the highest frequency are less sure than the rest.", "The optical frequencies at Γ are without the shift of the longitudinal modes.", "The sums over the modes are given whether or not the crystal survives to each temperature, and leave out anharmonicity, thermal expansion and the spins' part.", "An instability between the calculated wavevectors could be missed, as could a weak one to a uniform strain.", "The Debye temperature is that of a Debye spectrum with the same mean frequency, and can lie far from the usual one, which rests on the sound waves.", "The dispersion's lines are in the reciprocal axes of the conventional cell, and run from Γ up to the wave that doubles the primitive cell. A point with * is interpolated, which is least sure for the lowest branches, and can make a real mode imaginary. At ζ = 0 the longitudinal modes have their shift for that direction. The moments make some equivalent directions unlike. Each line is only one of those, and its indices don't say which.", "Wavevectors q are in the reciprocal axes of the conventional cell.", "The values leave out spin–orbit coupling.", "The remaining notes are on the crystal's structure and ground state.", "Without a U, the gap in r²SCAN+rVV10 of a compound with moments on an open d shell can be several times too narrow.", "r²SCAN+rVV10 can choose the wrong magnetic order, or give one to a crystal that really has none."], "caution": "Some of these results are doubtful; see the notes after them.", "structure": {"cell": {"a": 11.77, "b": 7.607, "c": 6.243, "beta": 90.88}, "sites": [["Cr", "4g", 0, 0.2287, 0], ["P", "4i", 0.1939, 0, 0.1565], ["Te", "4i", 0.4033, 0, 0.222], ["S", "4i", 0.1222, 0, 0.8485], ["S", "8j", 0.1356, 0.2253, 0.2884]], "relaxed_in": "r²SCAN+rVV10", "starting_structure": "a calculated one from the Open Quantum Materials Database"}, "values": {"has_imaginary_modes": false, "highest_frequency_cm-1": 599, "optical_frequencies_at_gamma_cm-1": [66, 83, 94, 95, 100, 112, 123, 132, 150, 157, 167, 169, 190, 201, 202, 209, 220, 261, 265, 268, 274, 287, 287, 328, 328, 331, 339, 471, 474, 530, 535, 579, 584], "highest_longitudinal_frequency_at_gamma_cm-1": 599, "frequencies_at_zone_boundary_cm-1": {"q = (0, 0, 1/2)": [25, 34, 47, 67, 84, 90, 93, 94, 113, 121, 130, 151, 161, 162, 170, 190, 202, 205, 208, 220, 263, 266, 266, 270, 286, 290, 324, 326, 333, 342, 473, 473, 530, 541, 583, 585], "q = (1, 0, 0)": [43, 61, 70, 75, 84, 98, 101, 104, 118, 133, 134, 143, 147, 151, 165, 192, 205, 212, 220, 222, 261, 261, 267, 272, 287, 288, 320, 328, 337, 347, 473, 493, 532, 537, 570, 583], "q = (1/2, 1/2, 1/2)": [48, 49, 58, 70, 73, 84, 104, 110, 118, 123, 142, 143, 154, 161, 165, 189, 197, 207, 216, 225, 261, 264, 269, 270, 279, 287, 325, 329, 332, 342, 475, 475, 533, 536, 582, 584], "q = (1/2, 1/2, 0)": [48, 57, 60, 67, 74, 85, 106, 107, 112, 117, 138, 143, 158, 160, 166, 190, 199, 208, 216, 225, 261, 262, 269, 270, 279, 290, 324, 332, 332, 344, 475, 477, 531, 533, 577, 594], "q = (1, 0, 1/2)": [56, 64, 78, 79, 83, 96, 105, 106, 113, 127, 134, 137, 145, 156, 165, 194, 205, 212, 221, 222, 258, 262, 271, 274, 286, 288, 323, 330, 333, 339, 474, 485, 534, 540, 577, 577]}, "dispersion_cm-1": {"(ζ, 0, 0)": {"ζ = 0": [0, 0, 0, 66, 83, 94, 95, 100, 112, 124, 132, 150, 158, 167, 169, 190, 201, 202, 209, 220, 261, 265, 268, 274, 287, 289, 328, 331, 332, 353, 474, 491, 530, 535, 579, 584], "ζ = 1/2*": [27, 39, 69, 70, 78, 96, 100, 104, 106, 124, 129, 143, 158, 165, 165, 191, 206, 208, 213, 219, 260, 263, 269, 271, 288, 289, 324, 330, 336, 350, 474, 492, 531, 536, 573, 585], "ζ = 1": [43, 61, 70, 75, 84, 98, 101, 104, 118, 133, 134, 143, 147, 151, 165, 192, 205, 212, 220, 222, 261, 261, 267, 272, 287, 288, 320, 328, 337, 347, 473, 493, 532, 537, 570, 583]}, "(0, ζ, 0)": {"ζ = 0": [0, 0, 0, 66, 83, 94, 96, 100, 112, 123, 132, 150, 157, 167, 169, 190, 201, 202, 209, 220, 262, 265, 268, 274, 287, 299, 328, 328, 331, 339, 471, 474, 530, 535, 579, 599], "ζ = 1/2*": [43, 59, 66, 68, 88, 89, 91, 103, 105, 122, 132, 149, 151, 164, 170, 190, 202, 207, 211, 227, 261, 263, 270, 272, 279, 295, 322, 327, 338, 339, 470, 480, 532, 532, 578, 594], "ζ = 1": [43, 61, 70, 75, 84, 98, 101, 104, 118, 133, 134, 143, 147, 151, 165, 192, 205, 212, 220, 222, 261, 261, 267, 272, 287, 288, 320, 328, 337, 347, 473, 493, 532, 537, 570, 583]}, "(0, 0, ζ)": {"ζ = 0": [0, 0, 0, 66, 83, 94, 95, 100, 112, 125, 132, 150, 157, 167, 169, 190, 201, 202, 209, 220, 261, 265, 268, 274, 287, 287, 328, 328, 331, 340, 471, 474, 530, 536, 579, 584], "ζ = 1/4*": [17, 23, 32, 67, 85, 91, 95, 97, 112, 123, 131, 150, 159, 165, 170, 190, 202, 203, 208, 220, 262, 266, 268, 271, 287, 289, 326, 327, 332, 341, 472, 474, 530, 539, 581, 585], "ζ = 1/2": [25, 34, 47, 67, 84, 90, 93, 94, 113, 121, 130, 151, 161, 162, 170, 190, 202, 205, 208, 220, 263, 266, 266, 270, 286, 290, 324, 326, 333, 342, 473, 473, 530, 541, 583, 585]}}, "density_of_states": {"bin_width_cm-1": 40, "percent_of_modes": [2, 10, 14, 10, 8, 11, 12, 5, 11, 0, 0, 4, 1, 6, 6]}, "mean_frequency_cm-1": 244, "mean_frequency_by_element_cm-1": {"Cr": 224, "P": 378, "Te": 113, "S": 249}, "debye_temperature_of_the_mean_frequency_K": 468, "widest_gap_cm-1": 117, "branch_groups": [{"branches": 15, "range_cm-1": [0, 170], "kinetic_energy_percent": {"S": 44, "Te": 37, "Cr": 12}}, {"branches": 5, "range_cm-1": [188, 228], "kinetic_energy_percent": {"S": 49, "Cr": 31, "P": 13}}, {"branches": 6, "range_cm-1": [258, 299], "kinetic_energy_percent": {"S": 71, "Cr": 24}}, {"branches": 4, "range_cm-1": [320, 353], "kinetic_energy_percent": {"S": 48, "Cr": 29, "P": 21}}, {"branches": 2, "range_cm-1": [470, 493], "kinetic_energy_percent": {"S": 55, "P": 44}}, {"branches": 2, "range_cm-1": [530, 541], "kinetic_energy_percent": {"P": 53, "S": 45}}, {"branches": 2, "range_cm-1": [570, 599], "kinetic_energy_percent": {"P": 59, "S": 40}}], "zero_point_energy_meV_per_atom": 45.4, "vibrational_free_energy_meV_per_atom": {"50 K": 45, "100 K": 42, "200 K": 26, "298 K": 1, "600 K": -115, "1000 K": -327}, "vibrational_entropy_J_per_K_mol_atoms": {"50 K": 3.2, "100 K": 9.3, "200 K": 20.1, "298 K": 28.3, "600 K": 44.4, "1000 K": 56.8}, "isochoric_heat_capacity_J_per_K_mol_atoms": {"50 K": 5.7, "100 K": 12.2, "200 K": 18.9, "298 K": 21.7, "600 K": 24.0, "1000 K": 24.6}, "isochoric_specific_heat_at_298_K_J_per_g_K": 0.423, "mean_on_site_force_constant_N_per_m": {"Cr": 179, "P": 321, "Te": 121, "S": 157}, "rms_displacement_along_one_axis_at_298_K_Å": {"Cr": 0.103, "P": 0.104, "Te": 0.104, "S": 0.124}, "rms_displacement_along_one_axis_at_0_K_Å": {"Cr": 0.045, "P": 0.049, "Te": 0.039, "S": 0.057}, "rms_displacement_by_axis_at_298_K_Å": {"Cr": {"a": 0.089, "b": 0.095, "c": 0.123}, "P": {"a": 0.088, "b": 0.102, "c": 0.121}, "Te": {"a": 0.088, "b": 0.098, "c": 0.122}, "S": {"a": 0.117, "b": 0.122, "c": 0.133}}}, "ground_state": {"method": "r²SCAN+rVV10", "program": "dft", "energy_above_hull_meV_per_atom": 70, "magnetic_order": "antiferromagnetic"}, "notes_on_the_results": {"notes": ["The zone's boundary is listed only where a wave doubles the cell. The softest mode there has 43% of its kinetic energy on Te, 30% on S, 17% on Cr and 10% on P, and moves the atoms mostly along a.", "The displacements are rough, since they rest on long waves that slide layers, chains or molecules past one another.", "The forces are those of its calculated antiferromagnetic order at 0 K."]}, "run_times": {"this_property": ["r²SCAN+rVV10 single point, 163 runs (spin-polarised): from 32 s (24 atoms, 64 k-points) to 4.9 min (48 atoms, 32 k-points) on 16 vCPUs, summing to 3.6 h.", "PBEsol+U single point (24 atoms, 18 k-points, spin-polarised): 31 s on 4 vCPUs (Intel Xeon).", "PBEsol+U single point (24 atoms, 96 k-points, spin-polarised): 29 s on 16 vCPUs (Intel Xeon).", "PBEsol+U relaxation, 2 runs (24 atoms, spin-polarised): 23 s (72 k-points, 2 steps) and 32 s (32 k-points, 8 steps) on 16 vCPUs (AMD EPYC).", "PBEsol+U single point with band energies, 3 runs (24 atoms, 72 k-points, spin-polarised): from 26 s (bands at 15 k-points) to 75 s (bands at 144 k-points) on 16 vCPUs, summing to 2.3 min.", "PBEsol+U DFPT permittivity and Born charges with their ground state (24 atoms, 50 k-points, 75-point k-mesh for the density and further k-points of its own for the field's response, spin-polarised): 16 min on 16 vCPUs (Intel Xeon).", "phonopy, phonon spectrum and thermal properties from given force constants (12 atoms): 11 s on 4 vCPUs (Intel Xeon).", "phonopy, phonon density of states from given force constants (12 atoms): 5 s on 4 vCPUs (Intel Xeon).", "phonopy, phonon dispersion from given force constants (12 atoms): 2 s on 4 vCPUs (Intel Xeon).", "Together these used 63 vCPU-hours."]}}